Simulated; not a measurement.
{"formula": "ScZrNi2Sb2", "space_group": "I-42d", "property": "band gap", "method": {"name": "HSE06, without phonons or spin–orbit coupling, but for the values that name the coupling", "program": "dft", "known_error": "In our tests HSE06 closed several narrow gaps, of up to 0.3 eV, and an optical one of 0.75 eV. A zero can also be false where the real crystal has a lower symmetry."}, "values": {"band_gap_eV": 0.0, "band_gap_with_spin_orbit_eV": 0.0}, "structure": {"cell": {"a": 6.094, "c": 12.187}, "sites": [["Sc", "4a", 0, 0, 0], ["Zr", "4b", 0, 0, 0.5], ["Ni", "8d", 0.2551, 0.25, 0.125], ["Sb", "8c", 0, 0, 0.2475]], "relaxed_in": "r²SCAN", "starting_structure": "a guess, made by putting other elements into another crystal's structure, and relaxing or resizing it with learned potentials"}, "ground_state": {"method": "r²SCAN", "program": "dft", "energy_above_hull_meV_per_atom": 4, "band_gap_eV": 0.0, "band_gap_with_spin_orbit_eV": 0.0, "magnetic_order": "none"}, "notes_on_the_results": {"notes": ["When HSE06 is made self-consistent with spin–orbit coupling, there is still no gap."]}, "run_times": {"this_property": ["HSE06 single point with band energies (12 atoms, 75 k-points, bands at 7 k-points): 52 s on 16 vCPUs (AMD EPYC).", "r²SCAN+SOC single point with band energies (12 atoms, 147 k-points, with a search for the band edges over many further k-points): 32 s on 16 vCPUs (AMD EPYC).", "HSE06+SOC single point with band energies (12 atoms, 75 k-points, bands at 2 k-points): 4.0 min on 32 vCPUs (AMD EPYC).", "Together these used 2.5 vCPU-hours."]}}